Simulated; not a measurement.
{"formula": "Ba3Y2WO9", "space_group": "Immm", "property": "phonon spectrum", "method": {"name": "harmonic phonons by finite displacements in r²SCAN", "program": "Our DFT code for the forces and phonopy 4.13 for the interpolation, with our own scripts for the force constants and sums", "known_error": "In our tests of r²SCAN, 11 of 136 crystals with a measured structure had an imaginary mode, and in 7 crystals whose lowest mode was at 20i to 73i cm⁻¹, VASP's lay within 9 cm⁻¹ of it."}, "notes": ["The force constants are from frozen waves at 5 distinct wavevectors, on a superlattice that is at least 12 Å across.", "The LO–TO splitting is from Born charges and ε∞ found by perturbation theory in our DFT code with r²SCAN.", "The zone's boundary is listed only where a wave doubles the cell.", "The dispersion's lines are in the reciprocal axes of the conventional cell, and run from Γ up to the wave that doubles the primitive cell. A point with * is interpolated, which is least sure for the lowest branches, and can make a real mode imaginary. At ζ = 0 the longitudinal modes have their shift for that direction.", "A negative frequency is an imaginary one.", "Wavevectors q are in the reciprocal axes of the conventional cell.", "The values leave out spin–orbit coupling.", "The remaining notes are on the crystal's structure and ground state.", "The gap in r²SCAN is typically 20 to 30% too narrow, by our tests."], "caution": "Some of these results are doubtful; see the notes after them.", "values": {"has_imaginary_modes": true, "most_imaginary_frequency_cm-1": -116, "most_imaginary_at": "Γ", "highest_frequency_cm-1": 832, "optical_frequencies_at_gamma_cm-1": [-116, -108, -108, -94, -17, 25, 55, 58, 63, 65, 66, 67, 71, 71, 73, 73, 76, 76, 80, 82, 83, 86, 96, 98, 100, 105, 110, 110, 112, 121, 131, 133, 136, 139, 172, 172, 173, 174, 182, 182, 188, 190, 194, 194, 205, 213, 215, 219, 224, 241, 255, 259, 260, 265, 277, 287, 295, 298, 327, 330, 334, 376, 379, 383, 401, 409, 412, 412, 418, 533, 538, 549, 553, 556, 558, 564, 568, 572, 589, 590, 590, 597, 726, 739, 764, 822, 832], "frequencies_at_zone_boundary_cm-1": {"q = (0, 0, 1)": [-110, -90, -88, -78, -23, 25, 36, 40, 50, 50, 54, 55, 57, 63, 63, 66, 75, 76, 76, 79, 81, 82, 83, 83, 86, 88, 95, 95, 98, 98, 104, 121, 123, 126, 147, 151, 164, 164, 172, 175, 176, 182, 182, 192, 194, 200, 213, 214, 214, 217, 218, 232, 237, 242, 247, 248, 258, 289, 298, 308, 320, 329, 335, 374, 385, 390, 390, 400, 401, 404, 409, 421, 536, 536, 546, 548, 558, 565, 567, 568, 590, 590, 590, 596, 714, 719, 730, 774, 827, 828], "q = (0, 1/2, 1/2)": [-110, -90, -77, -70, -51, 39, 51, 52, 57, 58, 63, 66, 67, 68, 72, 72, 74, 78, 78, 83, 88, 88, 88, 92, 92, 93, 99, 99, 103, 105, 106, 106, 110, 119, 127, 142, 154, 169, 170, 171, 184, 188, 194, 194, 201, 204, 212, 218, 220, 222, 226, 236, 244, 246, 246, 261, 264, 274, 289, 310, 317, 319, 335, 369, 385, 392, 392, 393, 401, 402, 414, 415, 545, 547, 549, 558, 559, 560, 568, 572, 582, 592, 592, 594, 723, 724, 753, 755, 825, 828], "q = (1/2, 0, 1/2)": [-90, -85, -15, 38, 50, 54, 57, 57, 60, 62, 62, 64, 66, 66, 69, 70, 75, 76, 78, 86, 90, 91, 98, 100, 102, 110, 115, 118, 121, 124, 125, 126, 127, 135, 148, 156, 158, 168, 172, 178, 182, 182, 183, 192, 194, 204, 208, 208, 210, 224, 226, 228, 240, 244, 248, 263, 273, 275, 314, 317, 318, 327, 342, 354, 370, 381, 396, 404, 405, 410, 423, 423, 529, 531, 545, 550, 553, 561, 569, 572, 575, 578, 589, 603, 704, 734, 735, 772, 822, 822], "q = (1/2, 1/2, 0)": [-87, -78, 46, 54, 56, 58, 59, 62, 64, 66, 66, 67, 71, 71, 73, 75, 75, 76, 78, 78, 90, 94, 96, 104, 105, 109, 109, 111, 113, 114, 124, 126, 135, 136, 152, 156, 157, 162, 174, 178, 185, 187, 189, 190, 197, 216, 219, 221, 222, 226, 234, 238, 243, 243, 263, 270, 277, 280, 287, 288, 310, 329, 338, 362, 368, 376, 385, 400, 408, 413, 422, 423, 544, 545, 546, 553, 556, 560, 568, 570, 573, 578, 597, 606, 735, 737, 737, 755, 821, 821]}, "dispersion_cm-1": {"(ζ, 0, 0)": {"ζ = 0": [-116, -108, -108, -70, -17, 0, 0, 0, 38, 55, 58, 63, 65, 66, 67, 71, 71, 73, 73, 75, 80, 82, 83, 86, 96, 98, 100, 101, 107, 110, 112, 121, 131, 133, 136, 138, 139, 172, 172, 174, 175, 182, 188, 190, 194, 194, 205, 213, 215, 219, 224, 241, 250, 255, 259, 260, 265, 277, 287, 295, 327, 330, 334, 376, 378, 379, 383, 401, 409, 412, 413, 418, 533, 538, 553, 556, 558, 558, 567, 572, 589, 590, 590, 595, 709, 726, 739, 764, 822, 832], "ζ = 1/2*": [-89, -86, -15, 41, 53, 53, 57, 59, 60, 62, 63, 66, 66, 67, 68, 71, 74, 76, 79, 80, 89, 93, 97, 97, 102, 103, 106, 109, 123, 125, 127, 130, 143, 147, 151, 152, 158, 162, 167, 171, 173, 186, 189, 190, 199, 204, 208, 209, 210, 224, 228, 232, 240, 243, 245, 260, 273, 279, 311, 320, 320, 324, 343, 353, 371, 381, 396, 403, 408, 409, 422, 424, 529, 532, 545, 552, 555, 556, 569, 573, 574, 578, 589, 603, 704, 733, 736, 772, 822, 822], "ζ = 1": [-110, -90, -88, -78, -23, 25, 36, 40, 50, 50, 54, 55, 57, 63, 63, 66, 75, 76, 76, 79, 81, 82, 83, 83, 86, 88, 95, 95, 98, 98, 104, 121, 123, 126, 147, 151, 164, 164, 172, 175, 176, 182, 182, 192, 194, 200, 213, 214, 214, 217, 218, 232, 237, 242, 247, 248, 258, 289, 298, 308, 320, 329, 335, 374, 385, 390, 390, 400, 401, 404, 409, 421, 536, 536, 546, 548, 558, 565, 567, 568, 590, 590, 590, 596, 714, 719, 730, 774, 827, 828]}, "(0, ζ, 0)": {"ζ = 0": [-116, -108, -108, -94, -17, 0, 0, 0, 25, 55, 61, 63, 65, 67, 71, 71, 72, 73, 75, 76, 80, 82, 83, 86, 96, 98, 100, 105, 105, 110, 111, 112, 130, 133, 136, 139, 156, 172, 173, 174, 182, 183, 188, 190, 194, 194, 199, 205, 213, 215, 219, 241, 255, 259, 260, 265, 277, 277, 295, 298, 326, 327, 330, 376, 376, 379, 383, 401, 409, 412, 413, 418, 533, 549, 553, 556, 558, 564, 564, 567, 572, 589, 590, 597, 709, 726, 739, 764, 822, 832], "ζ = 1/2*": [-109, -99, -77, -66, 16, 40, 49, 53, 57, 59, 63, 63, 64, 66, 71, 72, 72, 75, 78, 79, 84, 85, 88, 90, 91, 93, 98, 101, 106, 106, 106, 110, 111, 119, 136, 143, 158, 162, 169, 172, 181, 187, 193, 196, 199, 201, 204, 218, 225, 233, 234, 236, 237, 241, 246, 263, 270, 272, 286, 309, 318, 325, 328, 376, 381, 392, 392, 393, 397, 406, 412, 416, 545, 548, 552, 556, 556, 564, 568, 570, 582, 593, 593, 593, 721, 728, 747, 758, 825, 828], "ζ = 1": [-110, -90, -88, -78, -23, 25, 36, 40, 50, 50, 54, 55, 57, 63, 63, 66, 75, 76, 76, 79, 81, 82, 83, 83, 86, 88, 95, 95, 98, 98, 104, 121, 123, 126, 147, 151, 164, 164, 172, 175, 176, 182, 182, 192, 194, 200, 213, 214, 214, 217, 218, 232, 237, 242, 247, 248, 258, 289, 298, 308, 320, 329, 335, 374, 385, 390, 390, 400, 401, 404, 409, 421, 536, 536, 546, 548, 558, 565, 567, 568, 590, 590, 590, 596, 714, 719, 730, 774, 827, 828]}, "(0, 0, ζ)": {"ζ = 0": [-116, -108, -108, -94, 0, 0, 0, 25, 50, 55, 58, 63, 65, 66, 67, 71, 73, 73, 75, 76, 80, 82, 83, 85, 96, 98, 100, 105, 110, 111, 112, 117, 121, 131, 133, 139, 151, 172, 173, 174, 175, 182, 183, 189, 194, 194, 205, 213, 215, 219, 224, 234, 241, 255, 259, 265, 277, 287, 295, 298, 308, 327, 334, 376, 379, 380, 383, 401, 409, 412, 413, 419, 533, 538, 549, 553, 558, 564, 567, 572, 589, 590, 590, 597, 707, 727, 739, 764, 823, 832], "ζ = 1/2*": [-113, -97, -95, -92, -53, 26, 34, 42, 52, 53, 54, 58, 62, 64, 66, 72, 73, 74, 77, 78, 81, 84, 84, 89, 91, 92, 93, 103, 103, 104, 110, 118, 121, 122, 139, 154, 157, 165, 169, 174, 180, 181, 186, 193, 194, 198, 207, 210, 220, 221, 223, 225, 241, 242, 258, 258, 262, 292, 293, 303, 320, 328, 331, 376, 383, 384, 385, 400, 407, 408, 410, 420, 534, 537, 547, 553, 558, 560, 567, 572, 589, 590, 590, 597, 710, 722, 735, 770, 824, 831], "ζ = 1": [-110, -90, -88, -78, -23, 25, 36, 40, 50, 50, 54, 55, 57, 63, 63, 66, 75, 76, 76, 79, 81, 82, 83, 83, 86, 88, 95, 95, 98, 98, 104, 121, 123, 126, 147, 151, 164, 164, 172, 175, 176, 182, 182, 192, 194, 200, 213, 214, 214, 217, 218, 232, 237, 242, 247, 248, 258, 289, 298, 308, 320, 329, 335, 374, 385, 390, 390, 400, 401, 404, 409, 421, 536, 536, 546, 548, 558, 565, 567, 568, 590, 590, 590, 596, 714, 719, 730, 774, 827, 828]}}, "density_of_states": {"bin_width_cm-1": 50, "percent_of_modes": [3, 22, 11, 10, 10, 5, 4, 5, 5, 0, 3, 10, 1, 0, 3, 1, 2], "percent_imaginary": 4.0}, "mean_frequency_cm-1": null, "zero_point_energy_meV_per_atom": null, "vibrational_entropy_J_per_K_mol_atoms": null, "isochoric_heat_capacity_J_per_K_mol_atoms": null}, "structure": {"cell": {"a": 6.032, "b": 8.546, "c": 18.089}, "sites": [["Ba", "4g", 0, 0.2364, 0], ["Ba", "8l", 0, 0.2596, 0.3387], ["Y", "2b", 0, 0.5, 0.5], ["Y", "2c", 0.5, 0.5, 0], ["Y", "4i", 0, 0, 0.172], ["W", "4j", 0.5, 0, 0.3348], ["O", "4h", 0, 0.2464, 0.5], ["O", "8l", 0, 0.2731, 0.1695], ["O", "8m", 0.2497, 0, 0.0897], ["O", "8m", 0.2705, 0, 0.2608], ["O", "8m", 0.2749, 0, 0.4106]], "relaxed_in": "r²SCAN", "starting_structure": "a calculated one from the Materials Project"}, "ground_state": {"method": "r²SCAN", "program": "our DFT code", "energy_above_hull_meV_per_atom": 13, "magnetic_order": "none"}, "notes_on_the_results": {"notes": ["There are imaginary modes at 5 of the 5 wavevectors that were calculated. The lowest calculated mode is 116i cm⁻¹ at Γ. It has 99% of its kinetic energy on O. O moves furthest. So the crystal would distort at 0 K, unless zero-point motion prevents it. Heat can make such a structure stable, which harmonic phonons can't show.", "The optical frequencies at Γ are without the shift of the longitudinal modes, which takes none above the highest.", "The sums over the modes don't count as values, since they need every mode to be real. With every imaginary mode, which is 4.0% of all, taken as a real one of the same size, the sums over the zone give a mean frequency of 270 cm⁻¹, a zero-point energy of 50.2 meV per atom, and at 298 K an entropy of 29.1 and a heat capacity of 20.8 J/(K·mol of atoms). The lowest gap in the spectrum runs from 424 to 529 cm⁻¹.", "The remaining notes are on the crystal's structure and ground state.", "The crystal lies 13 meV per atom above another structure of this formula, one built by analogy with a form of Ba₃Lu₂MoO₉, in space group P-3m1."]}, "run_times": {"this_property": ["Our DFT code, r²SCAN single point, 129 runs: from 21 s (30 atoms, 72 k-points) to 2.0 min (60 atoms, 36 k-points) on 16 vCPUs, summing to 2.5 h.", "Our DFT code, r²SCAN DFPT permittivity and Born charges with their ground state (30 atoms, 48 k-points, further k-points of its own for the field's response): 87 s on 16 vCPUs (Intel Xeon).", "phonopy, phonon spectrum and thermal properties from given force constants (30 atoms): 9 s on 4 vCPUs (AMD EPYC).", "phonopy, phonon density of states from given force constants (30 atoms): 4 s on 4 vCPUs (AMD EPYC).", "phonopy, phonon dispersion from given force constants (30 atoms): 1 s on 4 vCPUs (AMD EPYC).", "Together these used 40 vCPU-hours."]}}